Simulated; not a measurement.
{"formula": "Sn3SeS2", "space_group": "Immm", "property": "electric field gradients and quadrupole couplings", "method": {"name": "r²SCAN+rVV10", "program": "dft", "known_error": "These runs use's own PAW data, which differ from the ground state's."}, "notes": ["The gradients are for atoms at rest. Vzz is the tensor's principal value of largest size. A coupling is the size of eQVzz/h, for the isotope's tabulated quadrupole moment Q (Stone, IAEA, INDC(NDS)-0833, 2021). A site's number counts its element's sites in the structure's order.", "Spin–orbit coupling is left out, which can move the gradients at and beside Sn. In our tests it moved some heavy elements' by next to nothing, and Bi's in Bi₂Se₃ by over half.", "The remaining notes are on the crystal's structure and ground state.", "The ground state's two gaps alone don't show whether spin–orbit coupling has inverted the bands."], "caution": "Some of these results are doubtful; see the notes after them.", "structure": {"cell": {"a": 4.134, "b": 5.857, "c": 12.405}, "sites": [["Sn", "2a", 0, 0, 0], ["Sn", "4i", 0, 0, 0.3271], ["Se", "2d", 0.5, 0, 0.5], ["S", "4j", 0.5, 0, 0.1649]], "relaxed_in": "r²SCAN+rVV10", "starting_structure": "a calculated one from the Alexandria database"}, "values": {"sites": {"Sn1": {"Vzz_1e21_V_per_m2": -5.28, "asymmetry": 0.01}, "Sn2": {"Vzz_1e21_V_per_m2": 2.93, "asymmetry": 0.02}, "Se": {"Vzz_1e21_V_per_m2": -2.28, "asymmetry": 0.09}, "S": {"Vzz_1e21_V_per_m2": 0.5, "asymmetry": 0.14, "Vzz_axis": "along a", "isotope": "33S", "quadrupole_coupling_size_MHz": 0.842, "highest_NQR_line_MHz": 0.422}}}, "ground_state": {"method": "r²SCAN+rVV10", "program": "dft", "energy_above_hull_meV_per_atom": 80, "magnetic_order": "none"}, "notes_on_the_results": {"notes": ["By Löwdin's projections in the DFT code, S's p orbital along the axis of Vzz holds 1.52 electrons, and the two across it 1.54 each on average. These counts move charge from anions to cations, so they compare only between sites with like neighbours, and to about 0.03 electron. In our tests an imbalance of under 0.2 electron followed the gradient poorly.", "At Sn1, Sn2 and Se, a coarser mesh of k-points may change the gradient by up to a quarter, or by 0.04 × 10²¹ V/m² where it is small.", "The remaining notes are on the crystal's structure and ground state.", "The ground state's bands, in r²SCAN+rVV10, touch or overlap only slightly, and that functional can close a real gap."]}, "run_times": {"this_property": ["r²SCAN+rVV10 single point with electric field gradients (6 atoms, 2,880 k-points): 51 s on 4 vCPUs (Intel Xeon).", "r²SCAN+rVV10 single point with electric field gradients on a coarser k-mesh as a check (6 atoms, 1,125 k-points): 17 s on 4 vCPUs (Intel Xeon).", "r²SCAN+rVV10 single point (6 atoms, 243 k-points): 14 s on 4 vCPUs (AMD EPYC).", "Together these used 5.5 vCPU-minutes."]}}